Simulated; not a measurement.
{"formula": "Bi2(SeO3)3", "space_group": "P2_1/c", "property": "point defect", "of": {"defect": "Mg on Bi's site", "site": ["Bi", "4e", 0.3313, 0.1332, 0.6887]}, "method": {"name": "HSE06 supercell at one k-point, with the atoms held where r²SCAN left them after a search in PBEsol, and corrected for its size", "program": "VASP 6.6.1, with our DFT code for the band gap and the permittivities, and pydefect 0.10.1 for the correction", "known_error": "Only two deep acceptors' levels were checked, which were 0.06 and 0.13 eV deeper than measured."}, "notes": ["Charges from +1 to −1 were calculated, in a supercell of 112 atoms whose images lie 9.5 Å apart. There, at one mean-value k-point, away from Γ, VASP relaxed nine defect structures with PBEsol, and then, with r²SCAN, the best at each charge that the defect held. A relaxation stops, often at its first step in the second functional, once it is predicted to gain under 4 meV more in the first or 8 meV in the second, and that gain is counted. One that runs out of steps may have up to 50 meV left. The size correction (after Kumagai and Oba) uses a static permittivity of 15 to 26 by axis. Of two sites it is on the one that is lowest at a charge of −1, by 0.05 eV in PBEsol. Its other charges were started only there, and on another site its levels may differ.", "In such a compound of Bi, HSE06's gap may be too wide as well as too narrow, and the levels' depths err with it.", "The remaining notes are on the crystal's structure and ground state.", "With spin–orbit coupling a gap in r²SCAN is usually too narrow, so it needn't be nearer the real one than the gap without."], "caution": "Some of these results are doubtful; see the notes after them.", "values": {"host_band_gap_eV": 4.78, "stable_charges": null, "transition_levels": [{"charges": "+1/-1", "above_valence_band_eV": null, "below_conduction_band_eV": null}]}, "structure": {"cell": {"a": 13.543, "b": 4.735, "c": 15.402, "beta": 117.67}, "sites": [["Bi", "4e", 0.1534, 0.1377, 0.3439], ["Bi", "4e", 0.3313, 0.1332, 0.6887], ["Se", "4e", 0.0682, 0.7165, 0.1234], ["Se", "4e", 0.3293, 0.6224, 0.5185], ["Se", "4e", 0.4286, 0.5934, 0.8673], ["O", "4e", 0.0452, 0.6505, 0.7181], ["O", "4e", 0.057, 0.0506, 0.4326], ["O", "4e", 0.1567, 0.0551, 0.6827], ["O", "4e", 0.2131, 0.7039, 0.4109], ["O", "4e", 0.288, 0.6789, 0.6061], ["O", "4e", 0.2976, 0.0359, 0.293], ["O", "4e", 0.3179, 0.2377, 0.0102], ["O", "4e", 0.4127, 0.5573, 0.3395], ["O", "4e", 0.4892, 0.0337, 0.3003]], "relaxed_in": "r²SCAN", "starting_structure": "a measured one from the Crystallography Open Database"}, "ground_state": {"method": "r²SCAN", "program": "our DFT code", "energy_above_hull_meV_per_atom": 0, "magnetic_order": "none"}, "notes_on_the_results": {"notes": ["VASP then ran HSE06 on two of the defect's structures and on the perfect cell, with the atoms held. Those are the states that were stable in r²SCAN or might become so, and the hybrid hasn't tested any other charge. The valence-band top is the perfect cell's highest level, moved by r²SCAN's step from its k-point to the true top, and the gap of 4.8 eV is HSE06's by our DFT code. These values leave out spin–orbit coupling, which narrows the ground state's gap by 0.72 eV.", "As the Fermi level rises through the gap, the defect's charge seems to go from +1 to −1. (+1/−1) isn't settled: at a charge of 0, the search for a trapped hole found only one that has at most a quarter of its orbital on any one atom, and whose depth this method can't give. Such a carrier can still be a small polaron that one atom shares with its neighbours. By r²SCAN or r²SCAN+rVV10, with the self-interaction taken out, most that we examined had over two thirds of their orbital on seven atoms. Whatever that state's energy, the charges +1 and −1 cross 0.50 eV above the valence-band top and 4.28 eV below the conduction-band bottom, so the acceptor level is at least that deep. The charge of +1 may not be stable at all, since the state at a charge of 0 may lie lower.", "Counting from the valence-band top, the study from r²SCAN's energies, in the same gap, has (+1/−1) unsettled at 0.45 eV. Not all of that study's levels are settled.", "At a charge of −1, it has 6 O at 2.05 to 2.64 Å, where Bi had 7 O at 2.25 to 2.74 Å (of which 1 O is now 2.85 Å away), and lies 0.3 Å off the site, and one O atom has moved 0.7 Å towards the defect's site. At a charge of +1, it has 5 O at 1.99 to 2.27 Å, where Bi had 7 O at 2.25 to 2.74 Å (of which 2 O are now 2.96 to 3.23 Å away), and lies 0.7 Å off the site, and one O atom has moved 1.4 Å off its site.", "At a charge of +1, HSE06 leaves a force of 1.1 eV/Å, net of any in the perfect cell, on an atom, so that state might gain up to some tenths of an eV by relaxing.", "Places off the site weren't searched at a charge of −1, and so small an ion may lie lower at one. This Mg has no valence electron left to give once the defect's charge is −1, so at +1 the further holes are on the host's atoms, some of which may have formed a new bond. Only the nearest neighbours are listed, so longer bonds may be left out.", "The remaining notes are on the crystal's structure and ground state.", "The ground state's band edges weren't searched for again with spin–orbit coupling, so its gap with that may be too wide.", "Without spin–orbit coupling, a wide gap in r²SCAN of an oxide of Bi is typically within about 10% of the measured edge of absorption."]}, "run_times": {"this_property": ["Our DFT code, HSE06 single point with band energies (56 atoms, 8 k-points, bands at 5 k-points): 7.0 min on 32 vCPUs (AMD EPYC).", "Our DFT code, r²SCAN single point with band energies (56 atoms, 30 k-points, bands at 4 k-points): 17 s on 16 vCPUs (AMD EPYC).", "Our DFT code, r²SCAN DFPT Γ-point phonons, permittivity and Born charges with their ground state (56 atoms, 15 k-points, further k-points of its own for the field's response): 7.0 min on 16 vCPUs (AMD EPYC).", "pydefect, finite-size charge corrections, 19 runs: 2 to 7 s each on 4 vCPUs (AMD EPYC), summing to 65 s.", "Its runs, timed or not, include those on the perfect crystal, and the semilocal search for the defect's structures."]}}